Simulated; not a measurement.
{"formula": "HfCu2Ga3", "space_group": "Cmmm", "property": "relaxed structure and formation energy", "method": {"name": "r²SCAN", "program": "dft", "known_error": "On alloys and other crystals with few anions or none in our tests, it missed measured formation enthalpies by 0.05 eV per atom and volumes by 1.5% on average. Its competing phases and elements may have used any of our builds. Put on one zero, their energies agreed within 0.13 meV per atom in nine of ten, but about one magnetic run in fifty ended in another state."}, "notes": ["A learned potential took the relaxation's first steps, and DFT finished it. No distortion of lower symmetry was looked for, except any that an order of spins or orbitals brings, so the crystal may be unstable against one.", "The values with spin–orbit coupling rest on a further run, with no atom moved. All the others leave it out.", "The hull is built from a list of measured and predicted phases of these elements, in the same method. Most of those were relaxed by a learned potential and then loosely by DFT, which in a few left the potential's cell as it was.", "In our tests the cohesive energies of 22 transition metals missed by 0.4 eV per atom on average, and a compound carries its elements' errors in proportion.", "The states at the Fermi level are averaged over about 0.1 eV.", "A label such as Ga1 counts that element's sites, in the structure's order.", "The formation energy is relative to hcp Hf, fcc Cu and α-Ga.", "Our list of phases has no other structure of this formula, so none was compared."], "structure": {"cell": {"a": 3.883, "b": 11.837, "c": 3.904}, "sites": [["Hf", "2a", 0, 0, 0], ["Cu", "4i", 0, 0.3167, 0], ["Ga", "2c", 0.5, 0, 0.5], ["Ga", "4j", 0, 0.1721, 0.5]], "relaxed_in": "r²SCAN", "before_relaxation": {"source": "a calculated one from the Alexandria database", "space_group": "Cmmm", "cell": {"a": 3.915, "b": 12.014, "c": 3.941}, "sites": [["Hf", "2a", 0, 0, 0], ["Cu", "4i", 0, 0.3183, 0], ["Ga", "2c", 0.5, 0, 0.5], ["Ga", "4j", 0, 0.1709, 0.5]]}}, "values": {"formation_energy_eV_per_atom": -0.24, "energy_above_hull_meV_per_atom": 85, "cohesive_energy_eV_per_atom": 4.02, "band_gap_eV": 0.0, "states_at_fermi_level_per_eV_per_atom": 0.31, "unenhanced_sommerfeld_coefficient_mJ_per_K2_per_mol_of_atoms": 0.73, "density_g_per_cm3": 9.53, "volume_Å3_per_atom": 14.95, "magnetic_order": "none", "formation_energy_with_spin_orbit_eV_per_atom": -0.239, "band_gap_with_spin_orbit_eV": 0.0, "states_at_fermi_level_with_spin_orbit_per_eV_per_atom": 0.31, "dimensions_of_bonding": 3, "is_polar": false, "nearest_neighbours_Å": {"Cu–Cu": 2.5, "Cu–Ga": 2.6, "Hf–Ga": 2.75}, "neighbours": {"Hf": "8 Ga (4 at 2.75 and 4 at 2.82 Å) and 4 Cu at 2.91 Å [cuboctahedron]", "Cu": "2 Cu at 2.50 Å, 8 Ga (2 at 2.60, 4 at 2.76 and 2 at 2.92 Å) and 2 Hf at 2.91 Å [cuboctahedron]", "Ga1": "4 Hf at 2.75 Å, 4 Ga at 2.81 Å and 4 Cu at 2.92 Å [cuboctahedron]", "Ga2": "6 Cu (2 at 2.60 and 4 at 2.76 Å), 4 Ga (2 at 2.68 and 2 at 2.81 Å) and 2 Hf at 2.82 Å [cuboctahedron]"}, "shortest_distances_of_other_pairs_Å": {"Hf–Hf": 3.88}, "lowest_mixture_of_other_formulas": [{"formula": "HfCu6Ga6", "space_group": "Immm", "share_of_atoms": 0.65, "formation_energy_eV_per_atom": -0.233, "structure_is_from": "Alexandria"}, {"formula": "Hf2CuGa3", "space_group": "Cm", "share_of_atoms": 0.2, "formation_energy_eV_per_atom": -0.489, "structure_is_from": "the Materials Project"}, {"formula": "HfGa2", "space_group": "I4_1/amd", "share_of_atoms": 0.15, "formation_energy_eV_per_atom": -0.501, "structure_is_from": "the Materials Project"}], "energy_above_that_mixture_meV_per_atom": 85}, "notes_on_the_results": {"notes": ["No lower state came from starting with parallel or opposed spins."]}, "run_times": {"relaxation_and_ground_state": ["The learned potential PET-MAD, first guess at the structure, which DFT may not use (6 atoms): 15 s on 4 vCPUs (AMD EPYC).", "r²SCAN single point, 11 runs: from 7 s (6 atoms, 378 k-points, light settings) to 24 s (12 atoms, 200 k-points, spin-polarised, light settings) on 4 vCPUs (AMD EPYC), summing to 2.4 min.", "r²SCAN single point, 2 runs (12 atoms, spin-polarised, light settings): 12 s (200 k-points) and 15 s (270 k-points) on 16 vCPUs (AMD EPYC).", "r²SCAN relaxation (6 atoms, 400 k-points, 6 steps): 18 s on 4 vCPUs (AMD EPYC).", "r²SCAN relaxation (6 atoms, 972 k-points, 5 steps): 12 s on 16 vCPUs (AMD EPYC).", "r²SCAN single point with band energies (6 atoms, 480 k-points, bands at 375 k-points): 11 s on 16 vCPUs (AMD EPYC).", "r²SCAN single point with density of states (6 atoms, 288 k-points, 2,304-point k-mesh for the density of states): 16 s on 4 vCPUs (AMD EPYC).", "r²SCAN+SOC single point with density of states (6 atoms, 288 k-points, 2,304-point k-mesh for the density of states): 23 s on 16 vCPUs (AMD EPYC).", "Together these used 32 vCPU-minutes."]}}